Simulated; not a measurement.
{"formula": "La2Mg4FeCu", "space_group": "Amm2", "property": "plasma frequency and Fermi velocity", "method": {"name": "r²SCAN", "program": "The DFT code and BoltzTraP2 26.3.1", "known_error": "In our tests on 28 metals, its plasma frequencies missed the measured ones by 13% in the median and were mostly too high, most of all in the magnets Fe and FeSn, at 1.7 and 2.6 times the measured."}, "notes": ["BoltzTraP2 interpolated the bands from 1328 irreducible k-points. The sums over the Fermi surface are at 300 K, without spin–orbit coupling. The plasma frequency is Drude's, unscreened. All electrons are taken to have one mean free path λ, which isn't calculated. Correlations that make electrons heavier are left out.", "These are the figures of the magnetic order that is given, and can change much with that order.", "The remaining notes are on the crystal's structure and ground state.", "r²SCAN puts the magnetic metals Cr, Fe and Co too low in energy beside many of their compounds, so one that has been made can seem unstable, most of all where that element is among its competing phases.", "r²SCAN can give a metal moments that are too large, or that the real one lacks, and can choose the wrong order."], "structure": {"cell": {"a": 8.32, "b": 4.419, "c": 10.233}, "sites": [["La", "2a", 0, 0, 0], ["La", "2b", 0.5, 0, 0.1082], ["Mg", "4c", 0.1965, 0, 0.7079], ["Mg", "4c", 0.3043, 0, 0.3983], ["Fe", "2a", 0, 0, 0.2709], ["Cu", "2b", 0.5, 0, 0.8199]], "relaxed_in": "r²SCAN", "starting_structure": "a calculated one from the Open Quantum Materials Database"}, "values": {"plasma_frequency_eV": 2.71, "rms_fermi_velocity_1e5_m_per_s": 3.42, "resistivity_times_mean_free_path_1e-16_ohm_m2": 25.2, "lowest_plasma_frequency_eV": 2.11, "highest_plasma_frequency_eV": 3.36, "resistivity_times_mean_free_path_along_best_axis_1e-16_ohm_m2": 18.3, "resistivity_times_mean_free_path_along_worst_axis_1e-16_ohm_m2": 35.8, "spin_polarisation_of_current_percent": 20}, "ground_state": {"method": "r²SCAN", "program": "dft", "energy_above_hull_meV_per_atom": 108, "magnetic_order": "ferromagnetic"}, "notes_on_the_results": {"notes": ["The plasma frequency is 3.36 eV along b, 2.52 along a and 2.11 along c, with a root mean square of 2.71.", "The resistivity times λ is 18.3 × 10⁻¹⁶ Ω m² along b, 27.4 along a and 35.8 along c, with a harmonic mean of 25.2.", "The mean plasma frequency is 2.11 eV for the majority spin and 1.71 eV for the minority spin, which add in squares. In these sums the two spins have 0.21 and 0.36 states per eV and atom, with root-mean-square velocities of 4.39 and 2.71 × 10⁵ m/s. With one relaxation time, the current's spin polarisation is 20%, in favour of the majority spin."]}, "run_times": {"this_property": ["r²SCAN single point with band energies, 8 runs (8 atoms, 576 k-points, spin-polarised): from 28 s (bands at 88 k-points) to 58 s (bands at 320 k-points) on 16 vCPUs (AMD EPYC), summing to 5.9 min.", "BoltzTraP2, band interpolation and Boltzmann transport, 4 runs (8 atoms, 12 bands): from 4 s (88 irreducible k-points) to 12 s (1,328 irreducible k-points) on 4 vCPUs (AMD EPYC), summing to 27 s.", "Together these used 96 vCPU-minutes."]}}